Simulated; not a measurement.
{"formula": "Y3PdPt8", "space_group": "R3m", "property": "electric field gradients and quadrupole couplings", "method": {"name": "r²SCAN", "program": "our DFT code", "known_error": "These runs use's own PAW data, which differ from the ground state's."}, "notes": ["The gradients are for atoms at rest. Vzz is the tensor's principal value of largest size. A coupling is the size of eQVzz/h, for the isotope's tabulated quadrupole moment Q (Stone, IAEA, INDC(NDS)-0833, 2021). A site's number counts its element's sites in the structure's order.", "Spin–orbit coupling is left out, which can move the gradients at and beside Pt. In our tests it moved some heavy elements' by next to nothing, and Bi's in Bi₂Se₃ by over half."], "caution": "Some of these results are doubtful; see the notes after them.", "structure": {"cell": {"a": 5.353, "c": 26.32}, "sites": [["Y", "3a", 0, 0, 0], ["Y", "3a", 0, 0, 0.1315], ["Y", "3a", 0, 0, 0.5226], ["Pd", "3a", 0, 0, 0.6402], ["Pt", "3a", 0, 0, 0.3209], ["Pt", "3a", 0, 0, 0.8209], ["Pt", "9b", 0.1667, 0.8333, 0.4047], ["Pt", "9b", 0.1681, 0.8319, 0.9038]], "relaxed_in": "r²SCAN", "starting_structure": "a calculated one from the Alexandria database"}, "values": {"sites": {"Y1": {"Vzz_1e21_V_per_m2": 2.1, "asymmetry": 0.0}, "Y2": {"Vzz_1e21_V_per_m2": 0.95, "asymmetry": 0.0}, "Y3": {"Vzz_1e21_V_per_m2": 3.94, "asymmetry": 0.0}, "Pd": {"Vzz_1e21_V_per_m2": 0.25, "asymmetry": 0.0, "isotope": "105Pd", "quadrupole_coupling_size_MHz": 4.06, "highest_NQR_line_MHz": 1.22}, "Pt1": {"Vzz_1e21_V_per_m2": -14.0, "asymmetry": 0.0, "Vzz_axis": "along c"}, "Pt2": {"Vzz_1e21_V_per_m2": -24.7, "asymmetry": 0.0, "Vzz_axis": "along c"}, "Pt3": {"Vzz_1e21_V_per_m2": -22.8, "asymmetry": 0.48, "Vzz_axis": "at 35° to its shortest bond (to Pt)"}, "Pt4": {"Vzz_1e21_V_per_m2": -23.1, "asymmetry": 0.29, "Vzz_axis": "at 33° to its shortest bond (to Pt)"}}}, "ground_state": {"method": "r²SCAN", "program": "our DFT code", "energy_above_hull_meV_per_atom": 33, "magnetic_order": "none"}, "notes_on_the_results": {"notes": ["By Löwdin's projections in our DFT code, Pt2's d orbitals hold 8.98 electrons, and dxy + dx²−y² − (dxz + dyz)/2 − dz² is +0.14, with z along the axis of Vzz; Pt3's d orbitals hold 8.98 electrons, and dxy + dx²−y² − (dxz + dyz)/2 − dz² is +0.13, with z along the axis of Vzz; Pt4's d orbitals hold 8.95 electrons, and dxy + dx²−y² − (dxz + dyz)/2 − dz² is +0.12, with z along the axis of Vzz. These counts move charge from anions to cations, so they compare only between sites with like neighbours, and to about 0.03 electron. A positive imbalance makes Vzz more positive, but uneven p orbitals, which aren't counted, often outweigh it.", "The gradient at Pd, Pt1, Pt2, Pt3 and Pt4 is what is left of large parts that cancel. In our repeats of gradients over 0.3 × 10²¹ V/m² that passed our other checks, our DFT code's and VASP's sizes differed by over a quarter at 3 of 36 sites of Pd.", "At Y1, Y2, Y3 and Pd, a coarser mesh of k-points may change the gradient by up to a quarter, or by 0.04 × 10²¹ V/m² where it is small.", "We haven't compared a gradient at Pt1, Pt2, Pt3 and Pt4 with measurement, so the known error doesn't cover it."]}, "run_times": {"this_property": ["Our DFT code, r²SCAN single point with electric field gradients (12 atoms, 864 k-points): 1.7 min on 4 vCPUs (Intel Xeon).", "Our DFT code, r²SCAN single point with electric field gradients on a coarser k-mesh as a check (12 atoms, 500 k-points): 55 s on 4 vCPUs (Intel Xeon).", "Our DFT code, r²SCAN single point (12 atoms, 500 k-points): 55 s on 4 vCPUs (Intel Xeon).", "Together these used 14 vCPU-minutes."]}}